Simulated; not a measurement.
{"formula": "Fe3Ni", "space_group": "I4/mmm", "property": "magnetocrystalline anisotropy and orbital moments", "method": {"name": "r²SCAN with spin–orbit coupling, in the projected form, by second variation, summed by tetrahedra", "program": "dft", "known_error": "On 20 ferromagnetic metals in our tests, given their measured structures and orders, it had the measured easy direction for 16 and the anisotropy constant within a factor of two for 10, but another order can reverse its sign. r²SCAN has no unique form for spins that can tilt. On 60 random magnets with small cells, in the DFT code but with smearing, older PAW data and coarser k-meshes, the spin–orbit part in its multicollinear form, which we trust less, differed from the projected form's by a median of 21%, and had the other sign for 6. In the projected form, second variation came within 10% of self-consistent runs for 56 of the 58 of those that had both."}, "notes": ["The anisotropy is for 0 K, and includes the dipolar energy. We haven't tested the orbital moments against measurements.", "An element's sites are numbered as they come in the structure.", "The remaining notes are on the crystal's structure and ground state.", "r²SCAN puts the magnetic metals Cr, Fe and Co too low in energy beside many of their compounds, so one that has been made can seem unstable, most of all where that element is among its competing phases.", "r²SCAN can give a metal moments that are too large, or that the real one lacks, and can choose the wrong order."], "caution": "Some of these results are doubtful; see the notes after them.", "structure": {"cell": {"a": 3.46, "c": 7.806}, "sites": [["Fe", "2a", 0, 0, 0], ["Fe", "4d", 0, 0.5, 0.25], ["Ni", "2b", 0, 0, 0.5]], "relaxed_in": "r²SCAN", "starting_structure": "a calculated one from the Alexandria database"}, "values": {"anisotropy_constant_MJ_per_m3": -0.075, "anisotropy_energy_meV_per_magnetic_atom": -0.0055, "easy_plane_at_right_angles_to": "c", "direction_is_clear_of_the_k_point_error": true, "field_that_turns_it_out_of_the_plane_T": 0.083, "spin_magnetisation_T": 2.28, "orbital_moments_μB": {"spins along c": {"Fe1": 0.048, "Fe2": 0.052, "Ni": 0.055}, "spins along a": {"Fe1": 0.053, "Fe2": 0.051, "Ni": 0.064}}}, "ground_state": {"method": "r²SCAN", "program": "dft", "energy_above_hull_meV_per_atom": 61, "magnetic_order": "ferromagnetic"}, "notes_on_the_results": {"notes": ["Spin–orbit coupling is added to the collinear state by second variation. In r²SCAN the spin moments within atomic spheres are Fe1 3.03, Fe2 2.87, Ni 0.82 μB. The magnetic atoms are taken to be those of Fe1, Fe2 and Ni.", "The spins lie in the plane at right angles to c. Along c they cost 0.0055 meV per magnetic atom more, so K = −0.075 MJ/m³, to within about 0.017 from the k-points and how they are summed.", "In meV per magnetic atom, the energy along a less that along c is made of −0.0004 from spin–orbit coupling in second variation with smearing, −0.0015 from removing the smearing and −0.0035 from the dipolar fields between the atoms (without a sample's shape). Half the change in each element's spin–orbit energy is Fe +0.0311, Ni −0.0316. That splits what two elements cause together equally between them, and would add up to the first part if second order were exact. The shares leave out what removing the smearing adds, so they are at best a rough guide to which element causes the anisotropy.", "Orbital moments are means over a site's atoms, projected on orthogonalised (Löwdin) atomic orbitals, in second variation, and positive where parallel to the atom's spin.", "As a magnet it has no easy axis, and so no magnetic hardness.", "The elements' parts nearly cancel, so second variation may be far off a self-consistent result.", "The dipolar part is summed over the spin density of the run without spin–orbit coupling. It leaves out each atom's field on itself, taking an atom to be all the points that lie nearest to it. With touching spheres as the atoms, it would be −0.0039 meV per magnetic atom, in place of −0.0035.", "In its projected form, r²SCAN sees the spin density only along the direction that is being tested, so a tilt of the spins away from that direction has no exchange field.", "The finest k-mesh has 6,912 points. The directions' energies are summed on it by tetrahedra, which have no smearing but converge more slowly with the k-mesh. The density, the spin and orbital moments and the elements' shares have a Gaussian smearing of 0.1 eV. The PAW data and the cutoff, of 561 eV, are the defaults of the DFT code.", "The remaining notes are on the crystal's structure and ground state.", "Another structure of this formula, one built by analogy with a form of Fe₃Co, in space group P4/mmm, lies 37 meV per atom below the crystal."]}, "run_times": {"this_property": ["r²SCAN single point (4 atoms, 864 k-points, spin-polarised): 19 s on 4 vCPUs (Intel Xeon).", "NumPy and SciPy, dipolar sum over the spin density: 2 s on 4 vCPUs (Intel Xeon).", "r²SCAN single point with force-theorem magnetic anisotropy, continued from the converged state (4 atoms, 864 k-points, 6,912-point k-mesh for the non-self-consistent bands, spin-polarised): 2.7 min on 4 vCPUs (Intel Xeon).", "Together these used 12 vCPU-minutes."]}}